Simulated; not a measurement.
{"formula": "Ca2CeH8", "space_group": "Immm", "property": "Bader charges", "method": {"name": "r²SCAN, with Bader's analysis of the density", "program": "our DFT code", "known_error": "In our tests on over 100 crystals, our DFT code's and VASP's mean charges of an element differed by 0.01 e in the median, and by about 0.3 e at most, in perchlorates, where our DFT code's match a calculation with all the electrons."}, "notes": ["Sites are numbered by element in the order of the structure's list, and are given only where an element's atoms differ by 0.05 e or more.", "A Bader charge is not an oxidation state: in a salt it's usually smaller, and in an alloy it also counts how the atoms share the space.", "Our own script averages the atoms' charges, and gives any maximum of the density on a bond between two like atoms of a non-metal or metalloid to those atoms.", "The remaining notes are on the crystal's structure and ground state.", "r²SCAN leaves the 4f electron of trivalent Ce at the Fermi level, which can make an insulator a metal. A partly filled 4f shell has several states in r²SCAN, and a calculation can end in one that is up to 0.1 eV per atom above the lowest.", "The gap in r²SCAN is typically 20 to 30% too narrow, by our tests."], "structure": {"cell": {"a": 3.609, "b": 5.574, "c": 11.13}, "sites": [["Ca", "4i", 0, 0, 0.3217], ["Ce", "2a", 0, 0, 0], ["H", "4h", 0, 0.2313, 0.5], ["H", "4j", 0.5, 0, 0.1375], ["H", "8l", 0, 0.2592, 0.1537]], "relaxed_in": "r²SCAN", "starting_structure": "a calculated one from the Alexandria database"}, "values": {"mean_charges_e": {"Ca": 1.49, "Ce": 1.85, "H": -0.6}, "charges_of_unlike_sites_e": {"H1": -0.58, "H2": -0.52, "H3": -0.66}, "mean_basin_volumes_Å3": {"Ca": 12.7, "Ce": 17.6, "H": 8.6}}, "ground_state": {"method": "r²SCAN", "program": "our DFT code", "energy_above_hull_meV_per_atom": 39, "magnetic_order": "none"}, "run_times": {"this_property": ["Our DFT code, r²SCAN single point with Bader charges (11 atoms, 320 k-points): 8 s on 4 vCPUs (AMD EPYC)."]}}